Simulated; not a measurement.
{"formula": "TaSbO4", "space_group": "Pnna", "property": "Bader charges", "method": {"name": "r²SCAN, with Bader's analysis of the density", "program": "our DFT code", "known_error": "In our tests on over 100 crystals, our DFT code's and VASP's mean charges of an element differed by 0.01 e in the median, and by about 0.3 e at most, in perchlorates, where our DFT code's match a calculation with all the electrons."}, "notes": ["Sites are numbered by element in the order of the structure's list, and are given only where an element's atoms differ by 0.05 e or more.", "A Bader charge is not an oxidation state: in a salt it's usually smaller, and in an alloy it also counts how the atoms share the space.", "Our own script averages the atoms' charges, and gives any maximum of the density on a bond between two like atoms of a non-metal or metalloid to those atoms.", "The values leave out spin–orbit coupling.", "The remaining notes are on the crystal's structure and ground state.", "In a wide-gap oxide of Ti, V, Nb, Ta, Mo or W, the gap in r²SCAN is typically 0 to 15% below the measured edge of absorption, by our tests."], "values": {"mean_charges_e": {"Ta": 3.06, "Sb": 2.04, "O": -1.27}, "charges_of_unlike_sites_e": {"O1": -1.3, "O2": -1.25}, "mean_basin_volumes_Å3": {"Ta": 9.1, "Sb": 18.8, "O": 13.6}}, "structure": {"cell": {"a": 5.56, "b": 11.886, "c": 4.97}, "sites": [["Ta", "4d", 0.1236, 0.25, 0.25], ["Sb", "4c", 0.25, 0, 0.6958], ["O", "8e", 0.0808, 0.0948, 0.4165], ["O", "8e", 0.1513, 0.6991, 0.5076]], "relaxed_in": "r²SCAN", "starting_structure": "a calculated one from the Materials Project"}, "ground_state": {"method": "r²SCAN", "program": "our DFT code", "energy_above_hull_meV_per_atom": 0, "magnetic_order": "none"}, "run_times": {"this_property": ["Our DFT code, r²SCAN single point with Bader charges (24 atoms, 120 k-points): 40 s on 4 vCPUs (AMD EPYC)."]}}